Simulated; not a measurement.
{"formula": "Mg5CuIn4", "space_group": "P4/mmm", "property": "plasma frequency and Fermi velocity", "method": {"name": "r²SCAN", "program": "The DFT code and BoltzTraP2 26.3.1", "known_error": "In our tests on 28 metals, its plasma frequencies missed the measured ones by 13% in the median and were mostly too high, most of all in the magnets Fe and FeSn, at 1.7 and 2.6 times the measured."}, "notes": ["BoltzTraP2 interpolated the bands from 11977 irreducible k-points. The sums over the Fermi surface are at 300 K, without spin–orbit coupling. The plasma frequency is Drude's, unscreened. All electrons are taken to have one mean free path λ, which isn't calculated. Correlations that make electrons heavier are left out."], "structure": {"cell": {"a": 3.216, "c": 20.479}, "sites": [["Mg", "1a", 0, 0, 0], ["Mg", "2g", 0, 0, 0.2149], ["Mg", "2g", 0, 0, 0.4269], ["Cu", "1d", 0.5, 0.5, 0.5], ["In", "2h", 0.5, 0.5, 0.1071], ["In", "2h", 0.5, 0.5, 0.3201]], "relaxed_in": "r²SCAN", "starting_structure": "a calculated one from the Alexandria database"}, "values": {"plasma_frequency_eV": 8.25, "rms_fermi_velocity_1e5_m_per_s": 12.5, "resistivity_times_mean_free_path_1e-16_ohm_m2": 9.54, "lowest_plasma_frequency_eV": 7.4, "highest_plasma_frequency_eV": 8.65, "resistivity_times_mean_free_path_along_best_axis_1e-16_ohm_m2": 8.9, "resistivity_times_mean_free_path_along_worst_axis_1e-16_ohm_m2": 11.2}, "ground_state": {"method": "r²SCAN", "program": "dft", "energy_above_hull_meV_per_atom": 22, "magnetic_order": "none"}, "notes_on_the_results": {"notes": ["The plasma frequency is 8.65 eV in the ab plane and 7.40 along c, with a root mean square of 8.25. On their own k-mesh, these sums have 0.35 states per eV and atom at the Fermi level.", "The resistivity times λ is 8.90 × 10⁻¹⁶ Ω m² in the ab plane and 11.2 along c, with a harmonic mean of 9.54."]}, "run_times": {"this_property": ["r²SCAN single point with band energies (10 atoms, 200 k-points, bands at 56 k-points): 18 s on 4 vCPUs (AMD EPYC).", "r²SCAN single point with band energies, 20 runs (10 atoms, 200 k-points): from 10 s (bands at 264 k-points) to 46 s (bands at 1,711 k-points) on 16 vCPUs (AMD EPYC), summing to 8.6 min.", "BoltzTraP2, band interpolation and Boltzmann transport, 5 runs (10 atoms): from 20 s (9 bands, 264 irreducible k-points) to 30 s (9 bands, 1,617 irreducible k-points) on 4 vCPUs (AMD EPYC), summing to 2.1 min.", "BoltzTraP2, band interpolation and Boltzmann transport, 2 runs (10 atoms, 9 bands): 98 s (4,305 irreducible k-points) and 13 min (11,977 irreducible k-points) on 32 vCPUs (Intel Xeon).", "Together these used 10 vCPU-hours."]}}